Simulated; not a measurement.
{"material": "A free film of monoclinic (P2₁/c) ZrO2 with (-111) faces, 6 layers of cations thick, at its crystal's own lattice, bare, doped with 1 × (1 Al for Zr and 1 interstitial H) in the cell", "series": ["A free film of a compound in the phase monoclinic (P2₁/c) with (-111) faces, 6 layers of cations thick, at its crystal's own lattice, bare, doped with 1 × (1 Al for the host's cation and 1 interstitial H) in the cell. What changes is the compound.", "A free film of monoclinic (P2₁/c) ZrO2 with (-111) faces, 6 layers of cations thick, at its crystal's own lattice, bare, doped with 1 × (a dopant's neutral group) in the cell. What changes is the dopant.", "A free film of monoclinic (P2₁/c) ZrO2 with (-111) faces, 6 layers of cations thick, at its crystal's own lattice, with both faces ended alike, doped with 1 × (1 Al for Zr and 1 interstitial H) in the cell. What changes is the ending.", "A free film of ZrO2, 6 layers of cations thick, with 4 in each, at its crystal's own lattice, doped with 1 × (1 Al for Zr and 1 interstitial H) in the cell. What changes is the phase and its face."], "method": "Plane-wave PAW DFT in VASP 6.6.1, with static nuclei and a 600 eV cutoff, on a neutral periodic film of Zr23AlO48H with 14 Å of vacuum and a dipole correction. It was cut from the crystal's r²SCAN+rVV10 structure (indexed on a cell of 5.130, 5.234 and 5.291 Å at 90.0°, 99.1° and 90.0°), with a face of 6.760 × 7.328 Å at 63.6°. Energies are on a 1×2 k-mesh that is shifted off Γ. Levels are on a 2×2 one with Γ, which can miss a band's edge, and so are HSE06's energies, as differences from r²SCAN+rVV10's. One-shot HSE06 is HSE06's energy and levels on r²SCAN+rVV10's orbitals, without self-consistency. There is no vibrational energy, substrate or electrode. The cell has 24 cation sites, 4 in each layer, so the dopants aren't dilute. At each depth the learned potential PET-MAD, with an electrostatic term of ours, searched their sites and surroundings, from the undoped film's r²SCAN+rVV10 structure. The dopants stay in the named layers of cations, or for an anion beside them, and anything that only balances their charge may lie about a layer further. The middle is only 2 layers under a face's, so it isn't the bulk. It is both central layers, which dopants may share, so the sign of the vacuum's step there can depend on which the search took. r²SCAN+rVV10 relaxed the lowest few, with every atom free and steps from PET-MAD, and the other functionals' values are single points on the lowest that keeps the phase, or failing that the lowest. For the solution energy the undoped film takes up 1 cation of corundum and 0.5 H2O and gives off 1 cation of monoclinic ZrO2, with molecules as free ones at 0 K. By our own mark, a doped film keeps its phase if the bonds of the half of its cations that lie furthest from the dopants are, as vectors, within 0.16 Å of the undoped film's on average.", "known_errors": ["r²SCAN+rVV10's segregation energies, against 4 estimated from annealed surfaces (Y in ZrO2 and Al2O3, Ca in MgO and Mg in Al2O3): 143% off on average (our mark is 50%), and 3 are too large in size; 4 of 4 have the right sign. This missed our marks. Their trends across dopants, and the solution energies, are unchecked.", "The crystals' ionisation energies in HSE06, one-shot or self-consistent, against 9 from photoemission on oxides and GaN: 7% off on average (our mark is 10%), and 3 are too large in size; the changes between them are 71% off (mark 50%), and 24 of 27 go the right way. This missed our marks.", "A search with twice the effort, from another seed, found a lower form, by over 0.05 eV a cell, in 3 of 35 of the dopants' depths that keep their phase. The largest gain was 1.05 eV a cell, or 70% of their mean solution energy.", "In PBEsol, Quantum ESPRESSO's energies for each area differ from VASP's by 1.1% on average, in 82 of our bare films.", "On average over the 319 of our bare ZrO2 films that had both, one-shot HSE06 differs from self-consistent HSE06 by 0.2% in the energy for each area, +0.05 eV (+0.6%) in the ionisation energy and +0.12 eV (+2.4%) in the gap.", "A dopant's own empty level may be further off. One-shot gaps are wider than self-consistent ones by 10% in TiO2, 32% in CeO2, and within 5% of them in our other compounds that had both.", "A doped film often has several nearly tied forms, and which is lowest can change the vacuum's step by 1 eV, or as much as its whole size."], "thickness_at_the_crystal's_density_nm": 1.9, "segregation_energy_eV_per_Al": {"about": "The film's energy with the dopants there, over that with them in its middle.", "in the top layer": {"r²SCAN+rVV10": -1.223, "r²SCAN": -1.222, "PBEsol": -1.126, "LDA": -1.139, "one-shot HSE06": -1.282, "methods_agree_on_the_sign": "yes"}, "in the second layer": {"r²SCAN+rVV10": -0.241, "r²SCAN": -0.232, "PBEsol": -0.21, "LDA": -0.205, "one-shot HSE06": -0.226, "methods_agree_on_the_sign": "yes"}}, "about_the_edges": "Against the vacuum beside each face. The film's own edges are its last filled and first empty levels, wherever in the film they lie.", "the_undoped_film's_own_edges_eV": {"r²SCAN+rVV10": {"top": {"ionisation_energy": 6.85, "electron_affinity": 2.96}, "bottom": {"ionisation_energy": 6.85, "electron_affinity": 2.95}, "gap": 3.89}, "one-shot HSE06": {"top": {"ionisation_energy": 7.6, "electron_affinity": 2.52}, "bottom": {"ionisation_energy": 7.59, "electron_affinity": 2.52}, "gap": 5.08}}, "about_the_sites": "Coordinations are Hoppe's effective ones, with their weighted bond lengths, and charges are Bader's.", "with_the_dopants": {"in the top layer": {"search": "PET-MAD relaxed 573 starts, of which 0 left the phase, and r²SCAN+rVV10 relaxed 3. Of PET-MAD's starts, 1 came from the forms that like dopants or hosts take. The others ended +0.07 and +0.36 eV from this one.", "r²SCAN+rVV10_change_in_the_bonds_far_from_them_A": 0.02, "that_change_in_each_layer_from_the_top_A": [0.39, 0.18, 0.07, 0.04, 0.02, 0.01], "solution_energy_eV_per_Al": {"r²SCAN+rVV10": -0.121, "r²SCAN": -0.105, "PBEsol": -0.071, "LDA": -0.159, "one-shot HSE06": -0.065, "methods_agree_on_the_sign": "yes"}, "change_from_the_undoped_film_in_the_top's_vacuum_over_the_bottom's_eV": {"r²SCAN+rVV10": -0.21, "r²SCAN": -0.21, "PBEsol": -0.22, "LDA": -0.23}, "the_film's_own_edges_eV": {"r²SCAN+rVV10": {"top": {"ionisation_energy": 6.64, "electron_affinity": 2.71}, "bottom": {"ionisation_energy": 6.85, "electron_affinity": 2.92}, "gap": 3.92}, "one-shot HSE06": {"top": {"ionisation_energy": 7.39, "electron_affinity": 2.27}, "bottom": {"ionisation_energy": 7.6, "electron_affinity": 2.48}, "gap": 5.12}}, "r²SCAN+rVV10_sites": [{"what": "Al", "depth_under_the_top_layer_A": 0.43, "coordination": 4.9, "bond_A": 1.874, "bader_charge_e": 2.5}, {"what": "H", "depth_under_the_top_layer_A": -1.82, "distances_to_those_before_A": [4.15]}]}, "in the second layer": {"search": "PET-MAD relaxed 674 starts, of which 0 left the phase, and r²SCAN+rVV10 relaxed 3. Of PET-MAD's starts, 2 came from the forms that like dopants or hosts take. The others ended +0.07 and +0.17 eV from this one.", "r²SCAN+rVV10_change_in_the_bonds_far_from_them_A": 0.02, "that_change_in_each_layer_from_the_top_A": [0.13, 0.24, 0.07, 0.04, 0.02, 0.01], "solution_energy_eV_per_Al": {"r²SCAN+rVV10": 0.86, "r²SCAN": 0.885, "PBEsol": 0.845, "LDA": 0.774, "one-shot HSE06": 0.992, "methods_agree_on_the_sign": "yes"}, "change_from_the_undoped_film_in_the_top's_vacuum_over_the_bottom's_eV": {"r²SCAN+rVV10": 0.16, "r²SCAN": 0.16, "PBEsol": 0.15, "LDA": 0.16}, "the_film's_own_edges_eV": {"r²SCAN+rVV10": {"top": {"ionisation_energy": 6.88, "electron_affinity": 3.08}, "bottom": {"ionisation_energy": 6.72, "electron_affinity": 2.92}, "gap": 3.8}, "one-shot HSE06": {"top": {"ionisation_energy": 7.63, "electron_affinity": 2.64}, "bottom": {"ionisation_energy": 7.47, "electron_affinity": 2.48}, "gap": 4.99}}, "r²SCAN+rVV10_sites": [{"what": "Al", "depth_under_the_top_layer_A": 2.75, "coordination": 5.6, "bond_A": 1.939, "bader_charge_e": 2.52}, {"what": "H", "depth_under_the_top_layer_A": 4.05, "distances_to_those_before_A": [2.28]}]}, "in the middle": {"search": "PET-MAD relaxed 611 starts, of which 0 left the phase, and r²SCAN+rVV10 relaxed 3. Of PET-MAD's starts, 5 came from the forms that like dopants or hosts take. The others ended +0.05 and +0.10 eV from this one.", "r²SCAN+rVV10_change_in_the_bonds_far_from_them_A": 0.05, "that_change_in_each_layer_from_the_top_A": [0.07, 0.09, 0.24, 0.11, 0.05, 0.04], "solution_energy_eV_per_Al": {"r²SCAN+rVV10": 1.102, "r²SCAN": 1.117, "PBEsol": 1.055, "LDA": 0.979, "one-shot HSE06": 1.217, "methods_agree_on_the_sign": "yes"}, "change_from_the_undoped_film_in_the_top's_vacuum_over_the_bottom's_eV": {"r²SCAN+rVV10": -0.22, "r²SCAN": -0.22, "PBEsol": -0.2, "LDA": -0.21}, "the_film's_own_edges_eV": {"r²SCAN+rVV10": {"top": {"ionisation_energy": 6.63, "electron_affinity": 2.79}, "bottom": {"ionisation_energy": 6.85, "electron_affinity": 3.01}, "gap": 3.84}, "one-shot HSE06": {"top": {"ionisation_energy": 7.38, "electron_affinity": 2.35}, "bottom": {"ionisation_energy": 7.6, "electron_affinity": 2.57}, "gap": 5.03}}, "r²SCAN+rVV10_sites": [{"what": "Al", "depth_under_the_top_layer_A": 6.71, "coordination": 5.7, "bond_A": 1.944, "bader_charge_e": 2.52}, {"what": "H", "depth_under_the_top_layer_A": 5.41, "distances_to_those_before_A": [2.24]}]}}, "r²SCAN+rVV10_structure_with_the_dopants_in_the_top_layer": {"cell_A": [[6.76, 0.0, 0.0], [3.255, 6.566, 0.0], [0.0, 0.0, 32.8]], "fractional_positions": {"H": "0.5281 0.5660 0.7865", "O": "0.4791 0.8522 0.7712; 0.4662 0.5001 0.7684; 0.8636 0.9715 0.7549; 0.8602 0.4957 0.7395; 0.1051 0.1357 0.7305; 0.4588 0.2217 0.7146; 0.1001 0.6389 0.7101; 0.4532 0.7589 0.6970; 0.7715 0.2555 0.6746; 0.7149 0.8723 0.6633; 0.1401 0.3465 0.6623; 0.1179 0.8974 0.6393; 0.3874 0.5141 0.6373; 0.7938 0.5479 0.6168; 0.3597 0.0583 0.6120; 0.7266 0.1632 0.6006; 0.0768 0.6224 0.5789; 0.4473 0.7248 0.5671; 0.0092 0.2446 0.5624; 0.6872 0.8925 0.5437; 0.4123 0.2722 0.5380; 0.0939 0.9194 0.5202; 0.6555 0.4379 0.5150; 0.0184 0.5521 0.5035; 0.3858 0.9815 0.4818; 0.7484 0.0952 0.4705; 0.3094 0.6171 0.4654; 0.9896 0.2648 0.4492; 0.7141 0.6417 0.4396; 0.3959 0.2896 0.4239; 0.9566 0.8095 0.4179; 0.3165 0.9297 0.4064; 0.6890 0.3481 0.3853; 0.0543 0.4623 0.3742; 0.6113 0.9889 0.3682; 0.2956 0.6330 0.3538; 0.0171 0.0123 0.3420; 0.7037 0.6594 0.3273; 0.2589 0.1821 0.3206; 0.6185 0.2925 0.3088; 0.0054 0.7099 0.2895; 0.3585 0.8375 0.2788; 0.9132 0.3618 0.2730; 0.5894 0.0060 0.2487; 0.3212 0.3690 0.2412; 0.0224 0.0359 0.2298; 0.5568 0.5466 0.2268; 0.9350 0.6786 0.2135", "Zr": "0.2273 0.8294 0.7414; 0.7416 0.2704 0.7351; 0.7090 0.8046 0.7299; 0.5061 0.2108 0.6496; 0.0350 0.6583 0.6416; 0.4746 0.7539 0.6354; 0.9937 0.2001 0.6264; 0.8088 0.5855 0.5517; 0.3354 0.0296 0.5431; 0.7680 0.1324 0.5387; 0.2919 0.5810 0.5311; 0.1105 0.9550 0.4545; 0.6351 0.4018 0.4470; 0.0699 0.5038 0.4421; 0.5942 0.9512 0.4337; 0.4125 0.3247 0.3586; 0.9384 0.7728 0.3503; 0.3777 0.8684 0.3444; 0.8953 0.3249 0.3374; 0.2360 0.1410 0.2572; 0.7258 0.6914 0.2569; 0.6767 0.2490 0.2487; 0.1899 0.6927 0.2404", "Al": "0.1497 0.3607 0.7181"}}, "run_times": ["a crystal's r²SCAN+rVV10 relaxation in VASP, with steps from PET-MAD (12 atoms): 274 s on 16 vCPUs (AMD EPYC).", "a search of the faces with the learned potential PET-MAD, 2 runs (72 atoms): 107 to 313 s each on 16 vCPUs (Intel Xeon).", "a film's r²SCAN+rVV10 relaxation in VASP, with steps from PET-MAD, 10 runs (72 to 73 atoms): 781 to 1,639 s each on 16 vCPUs (AMD EPYC, Intel Xeon).", "a search of the dopants' sites with the learned potential PET-MAD, 12 runs (73 atoms): 222 to 360 s each on 32 vCPUs (AMD EPYC, Intel Xeon).", "a search of the dopants' sites with the learned potential PET-MAD, 4 runs (73 atoms): 27 to 91 s each on 8 vCPUs (AMD EPYC, Intel Xeon).", "a film's single points in VASP, in r²SCAN+rVV10, r²SCAN, PBEsol and the LDA, with Bader's charges by critic2, 4 runs (72 to 73 atoms): 1,437 to 2,049 s each on 16 vCPUs (AMD EPYC, Intel Xeon).", "a film's one-shot HSE06 single point in VASP, after one in r²SCAN+rVV10, 4 runs (72 to 73 atoms): 1,086 to 1,958 s each on 32 vCPUs (AMD EPYC, Intel Xeon).", "a crystal's single points in VASP, in r²SCAN+rVV10, r²SCAN, PBEsol and the LDA, with Bader's charges by critic2, 2 runs (10 to 12 atoms): 253 to 283 s each on 8 vCPUs (AMD EPYC).", "a crystal's one-shot HSE06 single point in VASP, after one in r²SCAN+rVV10, 3 runs (10 to 12 atoms): 153 to 276 s each on 8 vCPUs (AMD EPYC).", "a crystal's r²SCAN+rVV10 relaxation in VASP, with steps from PET-MAD (10 atoms): 385 s on 8 vCPUs (AMD EPYC).", "a crystal's single points in VASP, in r²SCAN+rVV10, r²SCAN, PBEsol and the LDA, with Bader's charges by critic2 (12 atoms): 179 s on 16 vCPUs (AMD EPYC).", "a molecule's r²SCAN+rVV10 relaxation in VASP, and its single points in the other functionals (3 atoms): 457 s on 16 vCPUs (AMD EPYC)."]}